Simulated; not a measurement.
{"formula": "Tc3Ir", "space_group": "P6_3/mmc", "property": "plasma frequency and Fermi velocity", "method": {"name": "r²SCAN", "program": "The DFT code and BoltzTraP2 26.3.1", "known_error": "In our tests on 28 metals, its plasma frequencies missed the measured ones by 13% in the median and were mostly too high, most of all in the magnets Fe and FeSn, at 1.7 and 2.6 times the measured."}, "notes": ["BoltzTraP2 interpolated the bands from 2376 irreducible k-points. The sums over the Fermi surface are at 300 K, without spin–orbit coupling. The plasma frequency is Drude's, unscreened. All electrons are taken to have one mean free path λ, which isn't calculated. Correlations that make electrons heavier are left out."], "structure": {"cell": {"a": 5.492, "c": 4.332}, "sites": [["Tc", "6h", 0.8387, 0.6774, 0.25], ["Ir", "2c", "1/3", "2/3", 0.25]], "relaxed_in": "r²SCAN", "starting_structure": "a calculated one from the Materials Project"}, "values": {"plasma_frequency_eV": 6.36, "rms_fermi_velocity_1e5_m_per_s": 4.73, "resistivity_times_mean_free_path_1e-16_ohm_m2": 6.53, "lowest_plasma_frequency_eV": 5.7, "highest_plasma_frequency_eV": 7.49, "resistivity_times_mean_free_path_along_best_axis_1e-16_ohm_m2": 4.5, "resistivity_times_mean_free_path_along_worst_axis_1e-16_ohm_m2": 8.43}, "ground_state": {"method": "r²SCAN", "program": "dft", "energy_above_hull_meV_per_atom": 0, "magnetic_order": "none"}, "notes_on_the_results": {"notes": ["The plasma frequency is 5.70 eV in the ab plane and 7.49 along c, with a root mean square of 6.36. On their own k-mesh, these sums have 0.98 states per eV and atom at the Fermi level.", "The resistivity times λ is 8.43 × 10⁻¹⁶ Ω m² in the ab plane and 4.50 along c, with a harmonic mean of 6.53."]}, "run_times": {"this_property": ["r²SCAN single point with band energies, 2 runs (8 atoms, 441 k-points): 13 s (bands at 72 k-points) and 18 s (bands at 152 k-points) on 4 vCPUs (Intel Xeon).", "r²SCAN single point with band energies, 8 runs (8 atoms, 441 k-points): from 6 s (bands at 363 k-points) to 30 s (bands at 1,188 k-points) on 16 vCPUs (Intel Xeon), summing to 2.1 min.", "BoltzTraP2, band interpolation and Boltzmann transport, 5 runs (8 atoms): from 7 s (9 bands, 72 irreducible k-points) to 70 s (10 bands, 2,376 irreducible k-points) on 4 vCPUs (AMD EPYC), summing to 1.8 min.", "Together these used 43 vCPU-minutes."]}}